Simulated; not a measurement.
{"formula": "CsHo(SeO4)2", "space_group": "P-3", "property": "orbital make-up of the electronic states", "method": {"name": "r²SCAN, with Löwdin's projections of the states", "program": "our DFT code", "known_error": "In our tests on 61 crystals, our DFT code and VASP agreed within 0.05 eV on a centre and 1 point on a share nine times in ten, but another choice of orbitals often changes a share by 10 to 60% of itself, and typically moves a centre by 0.1 eV, or by 0.3 for an early metal's d and 0.7 for a metal's p."}, "notes": ["Our DFT code projects the states on free atoms' orbitals, made orthogonal by Löwdin's method, and our own script averages over energy, so counts and shares are approximate.", "A shell's centre is the mean energy of the middle 80% of its filled states, over all its element's atoms, and its marks are the means around their 10% and 90% points. Its count includes its share of the bonds, so a formally empty shell has one too.", "What a shell has below the lowest energy that is counted, as in the 2s bands of N, O and F, is left out, so its count can be short.", "Energies are from the valence-band top, and states are counted down to −12 eV, or −17 for Cs 5p. A shell may have gaps between its marks, so its centre is a mean and needn't be a level. Weight in a distant band can pull a mark far out, and the centre too.", "The shares of the highest filled and the lowest empty state are means over any states that are degenerate with them. Those within 0.3 eV can differ, since a flatter band nearby can outweigh that state.", "The empty d shell of Cs isn't projected on, so the other atoms' shares take in part of that weight.", "The d shell of Ho is wide enough to take in part of the neighbours' states, so its weight in the filled states can be too high.", "These states are calculated without spin–orbit coupling, which would split Cs 5p and Se 4p.", "The remaining notes are on the crystal's structure and ground state.", "Ho is calculated as trivalent, with its 4f electrons held in the core, so their moment and levels are left out. Its PAW file is pslibrary's, regenerated with an added f projector that was set by agreement with VASP.", "The gap in r²SCAN is usually too narrow, but the 4f levels that are left out, above all Pr's and Tb's, can really lie inside a wide gap, and make the real one narrower still."], "caution": "Some of these results are doubtful; see the notes after them.", "structure": {"cell": {"a": 5.437, "c": 8.936}, "sites": [["Cs", "1a", 0, 0, 0], ["Ho", "1b", 0, 0, 0.5], ["Se", "2d", "1/3", "2/3", 0.2844], ["O", "2d", "1/3", "2/3", 0.1036], ["O", "6g", 0.0815, 0.3582, 0.3489]], "relaxed_in": "r²SCAN", "starting_structure": "a calculated one from the Alexandria database"}, "values": {"filled_shells": {"Cs 5p": {"electrons_per_atom": 6.0, "centre_eV": -5.12, "lower_mark_eV": -5.3, "upper_mark_eV": -4.5}, "Ho 5d": {"electrons_per_atom": 1.2, "centre_eV": -3.09, "lower_mark_eV": -7.3, "upper_mark_eV": -0.8}, "Se 4p": {"electrons_per_atom": 1.4, "centre_eV": -5.01, "lower_mark_eV": -5.7, "upper_mark_eV": -3.3}, "O 2p": {"electrons_per_atom": 4.9, "centre_eV": -1.82, "lower_mark_eV": -5.5, "upper_mark_eV": -0.2}}, "shares_within_0.3_eV_of_the_valence_band_top_percent": {"O 2p": 98, "the rest": 2}, "shares_within_0.3_eV_of_the_conduction_band_bottom_percent": {"O 2p": 28, "Se 4p": 1, "Ho 5d": 1, "the rest": 71}, "shares_of_the_highest_filled_state_percent": {"O 2p": 98, "the rest": 2}, "shares_of_the_lowest_empty_state_percent": {"O 2p": 25, "Se 4p": 1, "the rest": 74}}, "ground_state": {"method": "r²SCAN", "program": "our DFT code", "energy_above_hull_meV_per_atom": 0, "magnetic_order_without_4f_moments": "none"}, "notes_on_the_results": {"notes": ["The highest energy at which Cs 5p holds most of the states is −4.99 eV, with no empty range between that and the next filled states.", "The rest of the states lies in shells that aren't named, such as most elements' outer s, or in no orbital, as between the atoms. At the conduction-band bottom it is so large that the named shells are a poor description. Most metals' empty p shells aren't projected on, so their neighbours' counts and shares take in part of that weight."]}, "run_times": {"this_property": ["Our DFT code, r²SCAN single point with density of states (12 atoms, 108 k-points, 1,008-point k-mesh for the density of states): 10 s on 16 vCPUs (AMD EPYC)."]}}